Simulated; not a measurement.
{"formula": "LaVO4", "space_group": "P2_1/c", "property": "the optical frequencies, with the atoms that move in each", "method": {"name": "lattice dynamics at Γ, starting from the crystal as relaxed in rev-vdW-DF2", "program": "VASP 6.6.1", "run_in": "rev-vdW-DF2", "as_run": ["VASP calculated the vibrations at Γ from displacements in rev-vdW-DF2, for the relaxed crystal."], "in_general": "The harmonic frequencies at the zone centre of the primitive cell are calculated in the ground state's own method and magnetic order, for a metal or an insulator. They leave out the longitudinal shift, anharmonicity and the rest of the zone, so they can't show that a crystal is stable. Against 15 or more crystals' measurements, r²SCAN's and HSE06's highest frequency was typically 2 or 3% off, more if soft. Our DFT code gives the force constants, or VASP the forces on displaced atoms, from which our own scripts take them. The scripts impose the crystal's symmetry and the acoustic sum rule, and find the modes."}, "notes": ["VASP calculated the vibrations at Γ from displacements in rev-vdW-DF2, for the relaxed crystal."], "structure": {"cell": {"a": 6.72, "b": 7.287, "c": 8.39, "beta": 125.78}, "sites": [["La", "4e", 0.1741, 0.1563, 0.2769], ["V", "4e", 0.315, 0.6649, 0.1994], ["O", "4e", 0.1121, 0.6547, 0.6136], ["O", "4e", 0.1813, 0.0022, 0.7549], ["O", "4e", 0.3436, 0.6053, 0.0175], ["O", "4e", 0.3877, 0.2205, 0.1167]], "relaxed_in": "rev-vdW-DF2", "starting_structure": "a measured one from the Crystallography Open Database"}, "values": {"lowest_optical_vibration_at_Γ_in_cm⁻¹": 64, "highest_vibration_at_Γ_without_the_longitudinal_shift_in_cm⁻¹": 875}, "notes_on_the_results": {"notes": ["Optical vibrations at Γ in cm⁻¹, each with the element that has the largest share of its kinetic energy: 64 (70% La), 70 (75% La), 77 (76% La), 88 (70% La), 89 (61% La), 98 (53% O), 101 (74% La), 103 (85% La), 116 (78% La), 120 (63% O), 125 (74% La), 129 (62% O), 133 (71% O), 143 (51% O), 153 (53% O), 154 (92% O), 154 (46% O), 154 (70% O), 164 (37% O), 167 (44% La), 168 (39% V), 186 (48% O), 186 (77% O), 194 (81% O), 201 (53% O), 218 (85% O), 224 (83% O), 225 (75% O), 225 (77% O), 236 (72% O), 248 (80% O), 250 (97% O), 251 (93% O), 281 (88% O), 288 (92% O), 294 (80% O), 299 (94% O), 321 (94% O), 322 (82% O), 340 (98% O), 347 (88% O), 358 (93% O), 360 (95% O), 375 (95% O), 381 (89% O), 383 (88% O), 390 (90% O), 412 (79% O), 418 (94% O), 421 (72% O), 425 (77% O), 428 (95% O), 468 (81% O), 761 (65% O), 763 (67% O), 768 (65% O), 780 (67% O), 786 (65% O), 787 (69% O), 804 (71% O), 816 (72% O), 825 (70% O), 827 (79% O), 833 (69% O), 843 (97% O), 846 (87% O), 855 (97% O), 862 (83% O), 875 (78% O). In a polar crystal these are the transverse frequencies.", "Each element's frequency in cm⁻¹, if one of its atoms moved in every primitive cell, all in step, with the other atoms held, as a root mean square over sites and directions: La 127, V 503 and O 480. The root mean square of all the frequencies at Γ, with the three acoustic ones as zero, is 446 cm⁻¹."]}, "run_times": {"this_calculation": ["VASP, rev-vdW-DF2 forces in one displaced cell for Γ phonons, 36 runs (24 atoms, 36 k-points): 7.0 to 22 min each on 16 vCPUs, summing to 7.0 h."]}}